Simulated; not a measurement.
{"property": "adsorption energy beyond DFT", "adsorbate": "SiMe3Cl", "adsorbate_name": "chlorotrimethylsilane", "adsorbate_formula": "C3H9ClSi", "surface": "TiN(111), with a full layer of O in the places of the next N", "series": ["Adsorption of trimethylsilyl compounds, Me3SiX, on TiN(111), with a full layer of O in the places of the next N, changing the group X", "Adsorption of the methylchlorosilanes on TiN(111), with a full layer of O in the places of the next N, changing the number of Cl", "Adsorption of SiMe3Cl on TiN(111), changing how the surface is ended"], "definition": "The energy of the slab with one adsorbate, less those of the relaxed clean slab and the free adsorbate, so that a negative one means binding. It has no zero-point, thermal or spin–orbit term.", "slab": "The slab was cut from the bulk crystal, with 7 atomic layers, of which 4 are Ti. The lowest 3 are held at the bulk's places. A held layer of O covers its back. Its cell has 48 Ti, 36 N and 24 O, and one adsorbate on one side, which is 1.08 per nm².", "structures": "A value beyond DFT is from single points on r²SCAN+rVV10's lattice and structures, and not at its own minimum. The structure with the adsorbate is the lowest found in which it stays whole, from poses that learned potentials proposed. No atom of it is within bonding distance of the surface, and it has no ordinary hydrogen bond.", "methods": {"RPA": "Exact exchange and the RPA's correlation on PBEsol's orbitals, with PAW, cutoffs of 570 eV for the orbitals and 200 eV for the response, and the DFT code's own corrections for that cutoff and for the mesh. It takes the whole slab, without spin, in a cell 28 Å high, with a shifted 2×2 mesh, and the free adsorbate in a box. The slab has Fermi–Dirac smearing of 0.1 eV.", "the functionals": "Plane-wave PAW DFT, with a dipole correction and Gaussian smearing of 0.2 eV, extrapolated to none. r²SCAN+rVV10 relaxed the slabs at a cutoff of 570 eV with a shifted 2×2 mesh, and their energies are single points with a shifted 3×3 mesh. rev-vdW-DF2 and vdW-DF2 each relaxed the lowest structure and its references again, with no search of its own (so a looser form may be lower in it) and with the slab scaled to its own lattice, at 510 eV (570 for vdW-DF2). The free adsorbate is in a box, at Γ with 0.01 eV of smearing, relaxed from a conformer that the learned potential OrbMol chose. The DFT code's cutoffs are the middle of a smooth edge, and its single points have its search for lower electronic states. The slab's runs have no spin."}, "known_errors": {"beyond DFT": "This sort of face and adsorbate is unchecked against measurements. In tests of convergence alone, a finer mesh or a higher response cutoff moved the RPA by 0.01 eV (1%) on average.", "the functionals": "This sort of face wasn't checked against measurements. On others r²SCAN+rVV10 mostly bound small adsorbates too strongly, with mean errors of 23% for atoms, radicals and CO on bare metals, 31% for other molecules there and 41% on bare conducting compounds. Against the RPA on its own structures, on Cu, Ru, Mo and TiN, r²SCAN+rVV10 bound molecules more strongly by 0.42 eV on average (44%, in 38 cases), and atoms and radicals by 0.45 eV (12%, in 17). rev-vdW-DF2 did so by 21% and 13%. In 70 random cases, two searches that were at least as thorough as this one differed by over 0.05 eV in five (by up to 1.2 eV, or about 50%), and in a sixth only one of them found a minimum with the molecule whole. So a lower structure is missed in a few per cent or more. In 25 cases, 1.3 to 2 times the area moved the energy by 0.02 eV on average (1%), and 0.19 at most. On ten metallic faces two more held layers moved CO's and O's energies by 0.06 eV on average (2%), and by 0.13 at most."}, "notes": ["The full, ordered layer is an idealised ending."], "adsorption_energy_eV": {"RPA": -0.33, "r²SCAN+rVV10": -0.4, "rev-vdW-DF2": -0.35, "vdW-DF2": -0.39}, "agreement": "All the methods agree on the sign.", "structure": {"about": "In Å, from the slab's nearest atom, with z along the outward normal.", "cell_ang": [[10.347, 0.0, 0.0], [-5.174, 8.961, 0.0], [0.0, 0.0, 30.0]], "adsorbate": ["Si -1.65 -3.06 3.77", "C -0.77 -1.53 3.20", "H -1.22 -0.64 3.64", "H 0.29 -1.55 3.48", "H -0.83 -1.43 2.11", "C -1.53 -3.27 5.62", "H -2.02 -2.43 6.13", "H -2.01 -4.19 5.94", "H -0.49 -3.29 5.94", "C -3.42 -3.09 3.20", "H -3.91 -4.03 3.46", "H -3.98 -2.27 3.65", "H -3.47 -2.98 2.11", "Cl -0.68 -4.70 2.92"], "nearest_atoms_of_the_slab": ["O 0.00 0.00 0.00", "O -5.17 -2.99 0.00", "O -2.59 -1.49 0.00", "O -2.59 -4.48 0.00", "O 0.00 -2.98 0.00", "O 0.00 -5.98 -0.01", "Ti -1.72 0.01 -0.93", "Ti 0.87 -1.48 -0.93", "Ti -4.31 -4.47 -0.93", "Ti -4.30 -1.48 -0.93", "Ti -1.72 -2.98 -0.94"]}, "run_times": ["the RPA on PBEsol's orbitals, in the DFT code, 2 runs (108 to 122 atoms): 216 to 239 s each on one H200.", "the RPA on PBEsol's orbitals, for the free adsorbate, in the DFT code (14 atoms): 30 s on one H200."]}